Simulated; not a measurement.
{"formula": "Zr2Ti4Au3N3", "space_group": "C2/c", "property": "Mössbauer parameters", "of": {"nucleus": "197Au"}, "method": {"name": "r²SCAN", "program": "dft", "known_error": "Those of linear gold(I) were 11 to 38% too small, and those of square-planar gold(III) up to 1.9 mm/s off, most of all where the measured one is near zero."}, "notes": ["Spin–orbit coupling is left out, which can move the gradients at and beside Au. In our tests it moved some heavy elements' by next to nothing, and Bi's in Bi₂Se₃ by over half.", "The line was fitted to shifts from −1.47 to +2.45 mm/s, so one outside that range may be further off."], "values": {"sites": {"Au1": {"isomer_shift_mm_per_s": null, "quadrupole_splitting_mm_per_s": -2.25, "Vzz_1e21_V_per_m2": -20.7, "asymmetry": 0.4, "Vzz_axis": "at 35° to its shortest bond (to Ti)"}, "Au2": {"isomer_shift_mm_per_s": null, "quadrupole_splitting_mm_per_s": -2.32, "Vzz_1e21_V_per_m2": -21.2, "asymmetry": 0.43, "Vzz_axis": "at 35° to its shortest bond (to Ti)"}}}, "structure": {"cell": {"a": 9.397, "b": 5.425, "c": 13.786, "beta": 103.23}, "sites": [["Zr", "8f", 0.0459, 0.0817, 0.8949], ["Ti", "8f", 0.1092, 0.4107, 0.0782], ["Ti", "8f", 0.227, 0.4195, 0.4219], ["Au", "4e", 0, 0.5045, 0.25], ["Au", "8f", 0.2061, 0.1233, 0.2507], ["N", "4c", 0.25, 0.25, 0], ["N", "8f", 0.0842, 0.2523, 0.4999]], "relaxed_in": "r²SCAN", "starting_structure": "a calculated one from the Open Quantum Materials Database"}, "ground_state": {"method": "r²SCAN", "program": "dft", "energy_above_hull_meV_per_atom": 72, "magnetic_order": "none"}, "notes_on_the_results": {"notes": ["The parameters are for atoms at rest. Velocities are for the γ ray of 77.3 keV. The splitting has the sign of eQVzz, for the ground level's tabulated quadrupole moment Q of +547 mb (Stone, IAEA, INDC(NDS)-0833, 2021). A site's number counts its element's sites in the structure's order.", "At Au1 the isomer shift comes out as +4.27 mm/s.", "At Au2 the isomer shift comes out as +4.37 mm/s.", "By Löwdin's projections in the DFT code, Au1's d orbitals hold 9.57 electrons, and dxy + dx²−y² − (dxz + dyz)/2 − dz² is +0.06, with z along the axis of Vzz; Au2's d orbitals hold 9.57 electrons, and dxy + dx²−y² − (dxz + dyz)/2 − dz² is +0.07, with z along the axis of Vzz. These counts move charge from anions to cations, so they compare only between sites with like neighbours, and to about 0.03 electron. A positive imbalance makes Vzz more positive, but uneven p orbitals, which aren't counted, often outweigh it.", "The isomer shift is against a source in Pt, from the density at the nucleus by a straight line that is fitted to the measured shifts of 12 sites. It misses those by nearly a fifth of their range, so the shift isn't given as a value."]}, "run_times": {"this_property": ["r²SCAN single point with electric field gradients (24 atoms, 576 k-points): 2.1 min on 16 vCPUs (Intel Xeon).", "r²SCAN single point with electric field gradients on a coarser k-mesh as a check (24 atoms, 288 k-points): 2.9 min on 4 vCPUs (Intel Xeon).", "r²SCAN single point (24 atoms, 288 k-points): 64 s on 16 vCPUs (Intel Xeon).", "Together these used 62 vCPU-minutes."]}}